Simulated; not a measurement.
{"formula": "EuWF6", "space_group": "C2/m", "property": "Bader charges", "method": {"name": "r²SCAN+U (U = 3 eV on W), with Bader's analysis of the density", "program": "our DFT code", "known_error": "In our tests on over 100 crystals, our DFT code's and VASP's mean charges of an element differed by 0.01 e in the median, and by about 0.3 e at most, in perchlorates, where our DFT code's match a calculation with all the electrons."}, "notes": ["A Bader charge is not an oxidation state: in a salt it's usually smaller, and in an alloy it also counts how the atoms share the space.", "Our own script averages the atoms' charges, and gives any maximum of the density on a bond between two like atoms of a non-metal or metalloid to those atoms.", "Electrons between the atoms, as in an electride, count as an atom's unless the density has a maximum there.", "The values leave out spin–orbit coupling.", "The remaining notes are on the crystal's structure and ground state.", "r²SCAN can make the volume of a compound of divalent Eu 5% too small.", "The magnetic orders were compared without spin–orbit coupling, which is strong on W, and can change which is lowest.", "r²SCAN+U can choose the wrong magnetic order, or give one to a crystal that really has none.", "With a U, an order of the d orbitals can distort a crystal far more than it really does."], "caution": "The crystal's structure or ground state is in some doubt; see the notes after the results.", "structure": {"cell": {"a": 10.576, "b": 6.114, "c": 6.11, "beta": 125.19}, "sites": [["Eu", "2a", 0, 0, 0], ["W", "2d", 0, 0.5, 0.5], ["F", "4i", 0.2662, 0, 0.3126], ["F", "8j", 0.0243, 0.2691, 0.7521]], "relaxed_in": "r²SCAN+U (U = 3 eV on W)", "starting_structure": "a calculated one, made by putting other elements into a structure from the Materials Project or the Crystallography Open Database and relaxing it with the learned potential PET-OMat"}, "values": {"mean_charges_e": {"Eu": 2.0, "W": 2.59, "F": -0.76}, "mean_basin_volumes_Å3": {"Eu": 18.1, "W": 12.3, "F": 17.3}}, "ground_state": {"method": "r²SCAN+U", "program": "our DFT code", "energy_above_hull_meV_per_atom": 46, "magnetic_order": "antiferromagnetic"}, "notes_on_the_results": {"notes": ["The basins leave out 17% of the cell, where the density is under 0.001 electrons per bohr³.", "The remaining notes are on the crystal's structure and ground state.", "The crystal's relaxation began in space group Fm-3m with 8 atoms in the primitive cell, and didn't keep that symmetry.", "r²SCAN puts europium's filled 4f states too high, which often closes a gap. In that functional the crystal's electrons nearly fill whole bands, so the real one may well be a semiconductor."]}, "run_times": {"this_property": ["Our DFT code, r²SCAN+U single point with Bader charges (16 atoms, 256 k-points, spin-polarised): 8.6 min on 16 vCPUs (Intel Xeon)."]}}